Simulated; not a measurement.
{"formula": "Cr2AlB6", "space_group": "P6/mmm", "property": "orbital make-up of the electronic states", "method": {"name": "r²SCAN, with Löwdin's projections of the states", "program": "our DFT code", "known_error": "In our tests on 61 crystals, our DFT code and VASP agreed within 0.05 eV on a centre and 1 point on a share nine times in ten, but another choice of orbitals often changes a share by 10 to 60% of itself, and typically moves a centre by 0.1 eV, or by 0.3 for an early metal's d and 0.7 for a metal's p."}, "notes": ["Our DFT code projects the states on free atoms' orbitals, made orthogonal by Löwdin's method, and our own script averages over energy, so counts and shares are approximate.", "A shell's centre is the mean energy of the middle 80% of its filled states, over all its element's atoms, and its marks are the means around their 10% and 90% points. Its count includes its share of the bonds, so a formally empty shell has one too.", "Energies are from the Fermi level, and states are counted down to −17 eV. A shell may have gaps between its marks, so its centre is a mean and needn't be a level. Weight in a distant band can pull a mark far out, and the centre too.", "Densities of states are of both spins, and are converged to about 5%, except beside narrow peaks and in dips. Those at the Fermi level are averaged over about 0.1 eV, so beside a steep edge they take in its tail.", "The rest of the states lies in shells that aren't named, such as most elements' outer s, or in no orbital, as between the atoms. Most metals' empty p shells aren't projected on, so their neighbours' counts and shares take in part of that weight.", "The remaining notes are on the crystal's structure and ground state.", "r²SCAN puts the magnetic metals Cr, Fe and Co too low in energy beside many of their compounds, so one that has been made can seem unstable, most of all where that element is among its competing phases.", "r²SCAN can give a metal moments that are too large, or that the real one lacks, and can choose the wrong order."], "structure": {"cell": {"a": 5.137, "c": 3.108}, "sites": [["Cr", "2c", "1/3", "2/3", 0], ["Al", "1a", 0, 0, 0], ["B", "6k", 0.3343, 0, 0.5]], "relaxed_in": "r²SCAN", "starting_structure": "a calculated one from the Alexandria database"}, "values": {"filled_shells": {"Cr 3d": {"electrons_per_atom": 5.1, "centre_eV": -2.91, "lower_mark_eV": -7.5, "upper_mark_eV": -0.7}, "Al 3p": {"electrons_per_atom": 1.4, "centre_eV": -9.13, "lower_mark_eV": -14.2, "upper_mark_eV": -4.2}, "B 2p": {"electrons_per_atom": 2.7, "centre_eV": -6.15, "lower_mark_eV": -11.3, "upper_mark_eV": -2.5}}, "states_at_the_fermi_level_per_eV_per_atom": 0.19, "mean_states_per_eV_per_atom_in_ranges_from_the_fermi_level": {"−1.5 to 0 eV": 0.33, "−0.3 to 0 eV": 0.17, "0 to 0.3 eV": 0.24, "0 to 1.5 eV": 0.36}, "shares_at_the_fermi_level_percent": {"Cr 3d": 70, "B 2p": 26, "the rest": 4}, "states_at_the_fermi_level_per_eV_per_atom_of_its_element": {"Cr 3d": 0.58, "Al 3p": 0.007, "B 2p": 0.072}}, "ground_state": {"method": "r²SCAN", "program": "our DFT code", "energy_above_hull_meV_per_atom": 24, "magnetic_order": "ferromagnetic"}, "notes_on_the_results": {"notes": ["Within 1.5 eV of the Fermi level the density of states, per eV and atom and averaged over about 0.1 eV, is highest (0.60) at −1.30 eV. It stays above half of that from −1.53 to −0.73 eV, which reaches beyond those 1.5 eV. Within 1.5 eV of the Fermi level it is lowest (0.17) at −0.25 eV."]}, "run_times": {"this_property": ["Our DFT code, r²SCAN single point with density of states (9 atoms, 704 k-points, 4,725-point k-mesh for the density of states, spin-polarised): 15 s on 16 vCPUs (AMD EPYC)."]}}